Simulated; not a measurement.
{"formula": "Ag5AuSn", "space_group": "C2/c", "property": "Mössbauer parameters", "of": {"nucleus": "119Sn"}, "method": {"name": "r²SCAN", "program": "dft", "known_error": "In our tests its isomer shifts missed 27 measured ones by 0.12 mm/s on average, and its splittings were typically a quarter off, and too large for tin(II)."}, "notes": ["The parameters are for atoms at rest. Velocities are for the γ ray of 23.87 keV. The splitting has the sign of eQVzz, for the excited level's tabulated quadrupole moment Q of −132 mb (Stone, IAEA, INDC(NDS)-0833, 2021).", "The isomer shift is against CaSnO₃ or SnO₂, from the density at the nucleus by a straight line that is fitted to the measured shifts of 27 sites. How well it ranks similar crystals hasn't been tested.", "Spin–orbit coupling is left out, which can move the gradients at and beside Au and Sn. In our tests it moved some heavy elements' by next to nothing, and Bi's in Bi₂Se₃ by over half."], "values": {"sites": {"Sn": {"isomer_shift_mm_per_s": 2.34, "quadrupole_splitting_mm_per_s": -1.46, "Vzz_1e21_V_per_m2": 17.4, "asymmetry": 0.27, "Vzz_axis": "at 90° to its shortest bond (to Ag)"}}}, "structure": {"cell": {"a": 6.675, "b": 7.847, "c": 10.509, "beta": 107.48}, "sites": [["Ag", "4e", 0, 0.6472, 0.25], ["Ag", "8f", 0.1006, 0.0359, 0.644], ["Ag", "8f", 0.1773, 0.3988, 0.5453], ["Au", "4c", 0.25, 0.25, 0], ["Sn", "4e", 0, 0.285, 0.25]], "relaxed_in": "r²SCAN", "starting_structure": "a calculated one from the Alexandria database"}, "ground_state": {"method": "r²SCAN", "program": "dft", "energy_above_hull_meV_per_atom": 87, "magnetic_order": "none"}, "notes_on_the_results": {"notes": ["By Löwdin's projections, Sn's valence shell holds 1.71 s and 3.14 p electrons, of which the p orbital along the axis of Vzz holds 0.93 electrons, and the two across it 1.10 each on average. These counts move charge from anions to cations, so they compare only between sites with like neighbours, and to about 0.03 electron. In our tests an imbalance of under 0.2 electron followed the gradient poorly. In a few test crystals an s electron was worth about +3.6 mm/s of shift, and a p electron −0.4."]}, "run_times": {"this_property": ["r²SCAN single point with electric field gradients, 2 runs (14 atoms): 47 s (768 k-points) and 48 s (384 k-points) on 16 vCPUs (Intel Xeon).", "r²SCAN single point (14 atoms, 384 k-points): 53 s on 16 vCPUs (Intel Xeon).", "Together these used 39 vCPU-minutes."]}}